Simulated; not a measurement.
{"formula": "CaTi11O20", "space_group": "P-1", "property": "electric field gradients and quadrupole couplings", "method": {"name": "r²SCAN+U (U = 1.4 eV on Ti)", "program": "dft", "known_error": "In our tests on 74 crystals, none a known magnet or with a U, 83 quadrupole couplings lay typically 10% from the measured ones, but small ones can be far off, and in four salts with nearly degenerate d orbitals Fe's Mössbauer splittings were mostly 1.6 to 3 times too large."}, "notes": ["The gradients are for atoms at rest. Vzz is the tensor's principal value of largest size. A coupling is the size of eQVzz/h, for the isotope's tabulated quadrupole moment Q (Stone, IAEA, INDC(NDS)-0833, 2021). A site's number counts its element's sites in the structure's order.", "The gradients are those of the magnetic state, whose order, uneven filling of the orbitals or slight distortion can give a site a gradient or an asymmetry that the structure's symmetry forbids. Where it makes a site's atoms differ, the largest is given. An NQR line leaves out the hyperfine field of that order, which would split it.", "The remaining notes are on the crystal's structure and ground state.", "r²SCAN+U can choose the wrong magnetic order, or give one to a crystal that really has none.", "A U can give moments to a compound with one d electron that really has none, as it does the metal SrVO₃, and VO₂, whose ions really pair."], "caution": "Some of these results are doubtful; see the notes after them.", "structure": {"cell": {"a": 7.204, "b": 7.735, "c": 13.234, "alpha": 90.58, "beta": 92.98, "gamma": 104.35}, "sites": [["Ca", "2i", 0.0729, 0.1514, 0.2334], ["Ti", "2i", 0.1376, 0.3613, 0.714], ["Ti", "2i", 0.1733, 0.5691, 0.0736], ["Ti", "2i", 0.1752, 0.4209, 0.4843], ["Ti", "2i", 0.1845, 0.284, 0.9182], ["Ti", "2i", 0.1911, 0.06, 0.5703], ["Ti", "2i", 0.1851, 0.9229, 0.9991], ["Ti", "2i", 0.2013, 0.8063, 0.4199], ["Ti", "2i", 0.4594, 0.5654, 0.2907], ["Ti", "2i", 0.4825, 0.7754, 0.6305], ["Ti", "2i", 0.4863, 0.7045, 0.8753], ["Ti", "2i", 0.4875, 0.067, 0.7952], ["O", "2i", 0.0058, 0.8371, 0.5254], ["O", "2i", 0.0037, 0.1171, 0.6717], ["O", "2i", 0.0047, 0.3938, 0.8261], ["O", "2i", -0.0032, 0.6791, 0.9729], ["O", "2i", 0.0005, 0.5537, 0.398], ["O", "2i", 0.0228, 0.0418, 0.9033], ["O", "2i", 0.3164, 0.3228, 0.6], ["O", "2i", 0.3138, 0.3785, 0.3684], ["O", "2i", 0.324, 0.6741, 0.5146], ["O", "2i", 0.319, 0.955, 0.6677], ["O", "2i", 0.3252, 0.5342, 0.9538], ["O", "2i", 0.3349, 0.4463, 0.1695], ["O", "2i", 0.3401, 0.8253, 0.0988], ["O", "2i", 0.3334, 0.8817, 0.8742], ["O", "2i", 0.3339, 0.1814, 0.0262], ["O", "2i", 0.333, 0.0526, 0.4523], ["O", "2i", 0.3393, 0.2584, 0.7968], ["O", "2i", 0.358, 0.7615, 0.3041], ["O", "2i", 0.3485, 0.584, 0.7353], ["O", "2i", 0.3807, 0.1167, 0.2344]], "relaxed_in": "r²SCAN+U (U = 1.4 eV on Ti)", "starting_structure": "a guess, made by putting other elements into another crystal's structure, and relaxing or resizing it with learned potentials"}, "values": {"sites": {"Ca": {"Vzz_1e21_V_per_m2": -1.86, "asymmetry": 0.07, "isotope": "43Ca", "quadrupole_coupling_size_MHz": 1.84, "highest_NQR_line_MHz": 0.393}, "Ti1": {"Vzz_1e21_V_per_m2": -3.06, "asymmetry": 0.59, "Vzz_axis": "towards a neighbouring O", "isotope": "49Ti", "quadrupole_coupling_size_MHz": 18.3, "highest_NQR_line_MHz": 3.78}, "Ti2": {"Vzz_1e21_V_per_m2": 4.48, "asymmetry": 0.27, "Vzz_axis": "towards a neighbouring O", "isotope": "49Ti", "quadrupole_coupling_size_MHz": 26.7, "highest_NQR_line_MHz": 5.69}, "Ti3": {"Vzz_1e21_V_per_m2": 5.42, "asymmetry": 0.42, "Vzz_axis": "towards a neighbouring O", "isotope": "49Ti", "quadrupole_coupling_size_MHz": 32.4, "highest_NQR_line_MHz": 6.81}, "Ti4": {"Vzz_1e21_V_per_m2": 2.22, "asymmetry": 0.21, "Vzz_axis": "at 26° to its shortest bond (to O)", "isotope": "49Ti", "quadrupole_coupling_size_MHz": 13.3, "highest_NQR_line_MHz": 2.83}, "Ti5": {"Vzz_1e21_V_per_m2": -1.7, "asymmetry": 0.64, "Vzz_axis": "at 50° to its shortest bond (to O)", "isotope": "49Ti", "quadrupole_coupling_size_MHz": 10.1, "highest_NQR_line_MHz": 2.08}, "Ti6": {"Vzz_1e21_V_per_m2": -5.19, "asymmetry": 0.94, "Vzz_axis": "at 55° to its shortest bond (to O)", "isotope": "49Ti", "quadrupole_coupling_size_MHz": 31.0, "highest_NQR_line_MHz": 6.02}, "Ti7": {"Vzz_1e21_V_per_m2": 4.05, "asymmetry": 0.68, "Vzz_axis": "at 29° to its shortest bond (to O)", "isotope": "49Ti", "quadrupole_coupling_size_MHz": 24.2, "highest_NQR_line_MHz": 4.92}, "Ti8": {"Vzz_1e21_V_per_m2": -4.67, "asymmetry": 0.28, "Vzz_axis": "at 14° to its shortest bond (to O)", "isotope": "49Ti", "quadrupole_coupling_size_MHz": 27.9, "highest_NQR_line_MHz": 5.93}, "Ti9": {"Vzz_1e21_V_per_m2": 3.18, "asymmetry": 0.59, "Vzz_axis": "at 32° to its shortest bond (to O)", "isotope": "49Ti", "quadrupole_coupling_size_MHz": 19.0, "highest_NQR_line_MHz": 3.92}, "Ti10": {"Vzz_1e21_V_per_m2": -2.23, "asymmetry": 0.45, "Vzz_axis": "at 36° to its shortest bond (to O)", "isotope": "49Ti", "quadrupole_coupling_size_MHz": 13.3, "highest_NQR_line_MHz": 2.79}, "Ti11": {"Vzz_1e21_V_per_m2": 2.31, "asymmetry": 0.61, "Vzz_axis": "at 88° to its shortest bond (to O)", "isotope": "49Ti", "quadrupole_coupling_size_MHz": 13.8, "highest_NQR_line_MHz": 2.84}, "O1": {"Vzz_1e21_V_per_m2": -1.59, "asymmetry": 0.75, "isotope": "17O", "quadrupole_coupling_size_MHz": 0.984, "highest_NQR_line_MHz": 0.271}, "O2": {"Vzz_1e21_V_per_m2": 0.77, "asymmetry": 0.63, "isotope": "17O", "quadrupole_coupling_size_MHz": 0.476, "highest_NQR_line_MHz": 0.134}, "O3": {"Vzz_1e21_V_per_m2": -2.34, "asymmetry": 0.82, "isotope": "17O", "quadrupole_coupling_size_MHz": 1.45, "highest_NQR_line_MHz": 0.394}, "O4": {"Vzz_1e21_V_per_m2": 1.19, "asymmetry": 0.22, "isotope": "17O", "quadrupole_coupling_size_MHz": 0.736, "highest_NQR_line_MHz": 0.219}, "O5": {"Vzz_1e21_V_per_m2": 1.86, "asymmetry": 0.33, "isotope": "17O", "quadrupole_coupling_size_MHz": 1.15, "highest_NQR_line_MHz": 0.338}, "O6": {"Vzz_1e21_V_per_m2": -0.9, "asymmetry": 0.5, "isotope": "17O", "quadrupole_coupling_size_MHz": 0.559, "highest_NQR_line_MHz": 0.16}, "O7": {"Vzz_1e21_V_per_m2": 2.54, "asymmetry": 0.11, "isotope": "17O", "quadrupole_coupling_size_MHz": 1.57, "highest_NQR_line_MHz": 0.47}, "O8": {"Vzz_1e21_V_per_m2": 1.42, "asymmetry": 0.55, "isotope": "17O", "quadrupole_coupling_size_MHz": 0.881, "highest_NQR_line_MHz": 0.251}, "O9": {"Vzz_1e21_V_per_m2": -1.49, "asymmetry": 0.62, "isotope": "17O", "quadrupole_coupling_size_MHz": 0.924, "highest_NQR_line_MHz": 0.261}, "O10": {"Vzz_1e21_V_per_m2": -2.11, "asymmetry": 0.34, "isotope": "17O", "quadrupole_coupling_size_MHz": 1.31, "highest_NQR_line_MHz": 0.384}, "O11": {"Vzz_1e21_V_per_m2": -2.68, "asymmetry": 0.68, "isotope": "17O", "quadrupole_coupling_size_MHz": 1.66, "highest_NQR_line_MHz": 0.462}, "O12": {"Vzz_1e21_V_per_m2": -1.73, "asymmetry": 0.86, "isotope": "17O", "quadrupole_coupling_size_MHz": 1.07, "highest_NQR_line_MHz": 0.291}, "O13": {"Vzz_1e21_V_per_m2": 1.81, "asymmetry": 0.89, "isotope": "17O", "quadrupole_coupling_size_MHz": 1.12, "highest_NQR_line_MHz": 0.301}, "O14": {"Vzz_1e21_V_per_m2": -2.03, "asymmetry": 0.91, "isotope": "17O", "quadrupole_coupling_size_MHz": 1.26, "highest_NQR_line_MHz": 0.337}, "O15": {"Vzz_1e21_V_per_m2": -2.25, "asymmetry": 0.82, "isotope": "17O", "quadrupole_coupling_size_MHz": 1.39, "highest_NQR_line_MHz": 0.379}, "O16": {"Vzz_1e21_V_per_m2": -1.89, "asymmetry": 0.8, "isotope": "17O", "quadrupole_coupling_size_MHz": 1.17, "highest_NQR_line_MHz": 0.319}, "O17": {"Vzz_1e21_V_per_m2": -3.64, "asymmetry": 0.2, "isotope": "17O", "quadrupole_coupling_size_MHz": 2.26, "highest_NQR_line_MHz": 0.671}, "O18": {"Vzz_1e21_V_per_m2": -2.37, "asymmetry": 0.94, "isotope": "17O", "quadrupole_coupling_size_MHz": 1.47, "highest_NQR_line_MHz": 0.392}, "O19": {"Vzz_1e21_V_per_m2": 1.66, "asymmetry": 0.35, "isotope": "17O", "quadrupole_coupling_size_MHz": 1.03, "highest_NQR_line_MHz": 0.302}, "O20": {"Vzz_1e21_V_per_m2": -1.41, "asymmetry": 0.37, "isotope": "17O", "quadrupole_coupling_size_MHz": 0.874, "highest_NQR_line_MHz": 0.256}}}, "ground_state": {"method": "r²SCAN+U", "program": "dft", "energy_above_hull_meV_per_atom": 19, "magnetic_order": "antiferromagnetic", "kind_of_order_is_decided_in_this_method": false}, "notes_on_the_results": {"notes": ["Where the asymmetry is near 1, Vzz's sign and axis say little.", "The remaining notes are on the crystal's structure and ground state.", "The magnetic order is undecided, since the lowest states are too close to rank with confidence.", "The electrons with a U may settle in several states, and this is the lowest that a search found in this cell."]}, "run_times": {"this_property": ["r²SCAN+U single point with electric field gradients (128 atoms, 36 k-points, spin-polarised): 9.2 min on 32 vCPUs (AMD EPYC)."]}}